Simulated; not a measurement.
{"series": "Core levels of the products of the adsorption of compounds of Mo on Si(100)-(2×1), with one H on each dimer atom", "what_changes": "the ligands", "about": "These values are gathered from the members' own records, and the series may have further members that aren't given here. A pair of members is compared in the methods that have both. The methods disagree on it if two put it in opposite orders, each by more than any stated margin, and it's otherwise too close to tell if one is within that margin. Signs are counted likewise. A percentage is null where the mean size is within the margin. Agreement between methods doesn't show that they're right.", "quantities": [{"quantity": "Mo 3d5/2 binding energy from the clean face's vacuum level, in eV", "methods_and_checks": ["Plane-wave PAW DFT in VASP 6.6.1, as the difference of total energies with and without a core hole, corrected on a surface for the hole's periodic images. Each functional takes the same structure, which r²SCAN+rVV10 in our DFT code relaxed, mostly from a learned potential's proposal. Each element's binding energies are tied to one measured line, so the functionals' agreement on their size shows little, and it's their changes between members that test them. The runs have a frozen core, and on our test molecules r²SCAN's 2p shifts of Al, Si, P and S were on average 6 to 7% larger than all-electron PySCF's, by up to 0.6 eV, and some metals' were off by as large a share or more. A small shift whose initial- and final-state parts nearly cancel can be off by a larger one. A member with unlike atoms of an element gives the sort that its note names. Unless the quantity names an element, that atom can be of another element from one member to the next, as the one that binds comes first. Outside metals each face has its own zero, its vacuum level, so a change of binding energy between faces includes that of their potentials, and spectra wouldn't show it as it stands. Members can differ in their site and coverage, and their own records have the known errors."], "members": [{"member": "MoO2Cl2", "note": "3d5/2 of Mo in Cl2HMoO, bonded to O, H and 2 Cl, and to Si of the surface; its own record has a doubt; its sort is unchecked against measurements. Its energy was slow to settle, probably as electrons drifted into a level that the hole pulls down, so every functional's value may include some or all of that transfer.", "r²SCAN": 234.88, "HSE06": 235.47, "PBEsol": 234.44}, {"member": "MoOCl4", "note": "3d5/2 of Mo in Cl4HMo, bonded to H and 4 Cl; its own record has a doubt; its sort is unchecked against measurements. Its energy was slow to settle, probably as electrons drifted into a level that the hole pulls down, so every functional's value may include some or all of that transfer. Its values, but for PBEsol's, are from a second start, which stops sooner, with less transfer of electrons, and where a transfer is real the first may be the better.", "HSE06": 235.91, "PBEsol": 234.91}]}, {"quantity": "shift of the named atom's line from the free molecule's, in eV", "methods_and_checks": ["Plane-wave PAW DFT in VASP 6.6.1, as the difference of total energies with and without a core hole, corrected on a surface for the hole's periodic images. Each functional takes the same structure, which r²SCAN+rVV10 in our DFT code relaxed, mostly from a learned potential's proposal. Each element's binding energies are tied to one measured line, so the functionals' agreement on their size shows little, and it's their changes between members that test them. The runs have a frozen core, and on our test molecules r²SCAN's 2p shifts of Al, Si, P and S were on average 6 to 7% larger than all-electron PySCF's, by up to 0.6 eV, and some metals' were off by as large a share or more. A small shift whose initial- and final-state parts nearly cancel can be off by a larger one. A member with unlike atoms of an element gives the sort that its note names. Unless the quantity names an element, that atom can be of another element from one member to the next, as the one that binds comes first. Outside metals each face has its own zero, its vacuum level, so a change of binding energy between faces includes that of their potentials, and spectra wouldn't show it as it stands. Members can differ in their site and coverage, and their own records have the known errors."], "members": [{"member": "MoO2Cl2", "note": "3d5/2 of Mo in Cl2HMoO, bonded to O, H and 2 Cl, and to Si of the surface; counted from free MoO2Cl2's Mo bonded to 2 O and 2 Cl; its own record has a doubt; its sort is unchecked against measurements. Its energy was slow to settle, probably as electrons drifted into a level that the hole pulls down, so every functional's value may include some or all of that transfer.", "r²SCAN": -4.73, "HSE06": -4.81, "PBEsol": -4.7}, {"member": "MoOCl4", "note": "3d5/2 of Mo in Cl4HMo, bonded to H and 4 Cl; counted from free MoOCl4's Mo bonded to O and 4 Cl; its own record has a doubt; its sort is unchecked against measurements. Its energy was slow to settle, probably as electrons drifted into a level that the hole pulls down, so every functional's value may include some or all of that transfer. Its values, but for PBEsol's, are from a second start, which stops sooner, with less transfer of electrons, and where a transfer is real the first may be the better.", "r²SCAN": -4.69, "HSE06": -4.88, "PBEsol": -4.62}], "agreement": {"margin": 0.1, "all methods": {"on_each_member's_sign": {"agree": 2, "disagree": 0}, "on_each_pair's_order": {"agree": 0, "disagree": 0, "too_close_to_tell": 1}}, "HSE06 against r²SCAN": {"on_each_member's_sign": {"agree": 2, "disagree": 0}, "on_each_pair's_order": {"agree": 0, "disagree": 0, "too_close_to_tell": 1}, "mean_difference": -0.135, "mean_absolute_difference_as_percent_of_the_mean_size": 2.9, "mean_absolute_difference_in_changes_between_members_as_percent_of_their_mean_size": null}, "PBEsol against r²SCAN": {"on_each_member's_sign": {"agree": 2, "disagree": 0}, "on_each_pair's_order": {"agree": 0, "disagree": 0, "too_close_to_tell": 1}, "mean_difference": 0.05, "mean_absolute_difference_as_percent_of_the_mean_size": 1.1, "mean_absolute_difference_in_changes_between_members_as_percent_of_their_mean_size": null}}}, {"quantity": "O 1s binding energy from the clean face's vacuum level, in eV", "methods_and_checks": ["Plane-wave PAW DFT in VASP 6.6.1, as the difference of total energies with and without a core hole, corrected on a surface for the hole's periodic images. Each functional takes the same structure, which r²SCAN+rVV10 in our DFT code relaxed, mostly from a learned potential's proposal. Each element's binding energies are tied to one measured line, so the functionals' agreement on their size shows little, and it's their changes between members that test them. The runs have a frozen core, and on our test molecules r²SCAN's 2p shifts of Al, Si, P and S were on average 6 to 7% larger than all-electron PySCF's, by up to 0.6 eV, and some metals' were off by as large a share or more. A small shift whose initial- and final-state parts nearly cancel can be off by a larger one. A member with unlike atoms of an element gives the sort that its note names. Unless the quantity names an element, that atom can be of another element from one member to the next, as the one that binds comes first. Outside metals each face has its own zero, its vacuum level, so a change of binding energy between faces includes that of their potentials, and spectra wouldn't show it as it stands. Members can differ in their site and coverage, and their own records have the known errors."], "members": [{"member": "MoO2Cl2", "note": "1s of O, bonded to 2 Si of the surface; its sort is unchecked against measurements", "r²SCAN": 535.77, "HSE06": 535.71, "PBEsol": 535.8}, {"member": "MoOCl4", "note": "1s of O, bonded to 2 Si of the surface; its sort is unchecked against measurements", "r²SCAN": 536.06, "HSE06": 535.98, "PBEsol": 536.07}], "agreement": {"margin": 0.1, "all methods": {"on_each_member's_sign": {"agree": 2, "disagree": 0}, "on_each_pair's_order": {"agree": 1, "disagree": 0}}, "HSE06 against r²SCAN": {"on_each_member's_sign": {"agree": 2, "disagree": 0}, "on_each_pair's_order": {"agree": 1, "disagree": 0}, "mean_difference": -0.07, "mean_absolute_difference_as_percent_of_the_mean_size": 0.0, "mean_absolute_difference_in_changes_between_members_as_percent_of_their_mean_size": 6.9}, "PBEsol against r²SCAN": {"on_each_member's_sign": {"agree": 2, "disagree": 0}, "on_each_pair's_order": {"agree": 1, "disagree": 0}, "mean_difference": 0.02, "mean_absolute_difference_as_percent_of_the_mean_size": 0.0, "mean_absolute_difference_in_changes_between_members_as_percent_of_their_mean_size": 6.9}}}, {"quantity": "Cl 2p3/2 binding energy from the clean face's vacuum level, in eV", "methods_and_checks": ["Plane-wave PAW DFT in VASP 6.6.1, as the difference of total energies with and without a core hole, corrected on a surface for the hole's periodic images. Each functional takes the same structure, which r²SCAN+rVV10 in our DFT code relaxed, mostly from a learned potential's proposal. Each element's binding energies are tied to one measured line, so the functionals' agreement on their size shows little, and it's their changes between members that test them. The runs have a frozen core, and on our test molecules r²SCAN's 2p shifts of Al, Si, P and S were on average 6 to 7% larger than all-electron PySCF's, by up to 0.6 eV, and some metals' were off by as large a share or more. A small shift whose initial- and final-state parts nearly cancel can be off by a larger one. A member with unlike atoms of an element gives the sort that its note names. Unless the quantity names an element, that atom can be of another element from one member to the next, as the one that binds comes first. Outside metals each face has its own zero, its vacuum level, so a change of binding energy between faces includes that of their potentials, and spectra wouldn't show it as it stands. Members can differ in their site and coverage, and their own records have the known errors."], "members": [{"member": "MoO2Cl2", "note": "2p3/2 of Cl in Cl2HMoO, bonded to Mo; its own record has a doubt; its sort is unchecked against measurements. Its energy was slow to settle, probably as electrons drifted into a level that the hole pulls down, so every functional's value may include some or all of that transfer.", "r²SCAN": 203.69, "HSE06": 203.78, "PBEsol": 203.71}, {"member": "MoOCl4", "note": "2p3/2 of Cl in Cl4HMo, bonded to Mo; the mean of 1 at 203.27 and 3 at 203.77 in r²SCAN; its own record has a doubt; its sort is unchecked against measurements. At least one line's energy was slow to settle, probably as electrons drifted into a level that the hole pulls down, so every functional's value may include some or all of that transfer.", "r²SCAN": 203.64, "HSE06": 203.66, "PBEsol": 203.62}], "agreement": {"margin": 0.1, "all methods": {"on_each_member's_sign": {"agree": 2, "disagree": 0}, "on_each_pair's_order": {"agree": 0, "disagree": 0, "too_close_to_tell": 1}}, "HSE06 against r²SCAN": {"on_each_member's_sign": {"agree": 2, "disagree": 0}, "on_each_pair's_order": {"agree": 0, "disagree": 0, "too_close_to_tell": 1}, "mean_difference": 0.055, "mean_absolute_difference_as_percent_of_the_mean_size": 0.0, "mean_absolute_difference_in_changes_between_members_as_percent_of_their_mean_size": null}, "PBEsol against r²SCAN": {"on_each_member's_sign": {"agree": 2, "disagree": 0}, "on_each_pair's_order": {"agree": 0, "disagree": 0, "too_close_to_tell": 1}, "mean_difference": 0.0, "mean_absolute_difference_as_percent_of_the_mean_size": 0.0, "mean_absolute_difference_in_changes_between_members_as_percent_of_their_mean_size": null}}}, {"quantity": "shift from the substrate's own line, of a surface atom that the species has changed, in eV", "methods_and_checks": ["Plane-wave PAW DFT in VASP 6.6.1, as the difference of total energies with and without a core hole, corrected on a surface for the hole's periodic images. Each functional takes the same structure, which r²SCAN+rVV10 in our DFT code relaxed, mostly from a learned potential's proposal. Each element's binding energies are tied to one measured line, so the functionals' agreement on their size shows little, and it's their changes between members that test them. The runs have a frozen core, and on our test molecules r²SCAN's 2p shifts of Al, Si, P and S were on average 6 to 7% larger than all-electron PySCF's, by up to 0.6 eV, and some metals' were off by as large a share or more. A small shift whose initial- and final-state parts nearly cancel can be off by a larger one. A member with unlike atoms of an element gives the sort that its note names. Unless the quantity names an element, that atom can be of another element from one member to the next, as the one that binds comes first. Outside metals each face has its own zero, its vacuum level, so a change of binding energy between faces includes that of their potentials, and spectra wouldn't show it as it stands. Members can differ in their site and coverage, and their own records have the known errors."], "members": [{"member": "MoO2Cl2", "note": "2p3/2 of surface Si bonded to 2 Si, and to O and Mo of the species; its sort is unchecked against measurements", "r²SCAN": 1.13, "HSE06": 1.21, "PBEsol": 0.99}, {"member": "MoOCl4", "note": "2p3/2 of surface Si bonded to H and 2 Si, and to O of the species; the mean of 1 at 1.18 and 1 at 1.43 in r²SCAN; its sort is unchecked against measurements", "r²SCAN": 1.31, "HSE06": 1.3, "PBEsol": 1.13}], "agreement": {"margin": 0.1, "all methods": {"on_each_member's_sign": {"agree": 2, "disagree": 0}, "on_each_pair's_order": {"agree": 0, "disagree": 0, "too_close_to_tell": 1}}, "HSE06 against r²SCAN": {"on_each_member's_sign": {"agree": 2, "disagree": 0}, "on_each_pair's_order": {"agree": 0, "disagree": 0, "too_close_to_tell": 1}, "mean_difference": 0.035, "mean_absolute_difference_as_percent_of_the_mean_size": 3.7, "mean_absolute_difference_in_changes_between_members_as_percent_of_their_mean_size": 50.0}, "PBEsol against r²SCAN": {"on_each_member's_sign": {"agree": 2, "disagree": 0}, "on_each_pair's_order": {"agree": 1, "disagree": 0}, "mean_difference": -0.16, "mean_absolute_difference_as_percent_of_the_mean_size": 13.1, "mean_absolute_difference_in_changes_between_members_as_percent_of_their_mean_size": 22.2}}}]}